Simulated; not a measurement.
{"formula": "V5W2Mo", "space_group": "I4/mmm", "property": "Bader charges", "method": {"name": "r²SCAN, with Bader's analysis of the density", "program": "our DFT code", "known_error": "In our tests on over 100 crystals, our DFT code's and VASP's mean charges of an element differed by 0.01 e in the median, and by about 0.3 e at most, in perchlorates, where our DFT code's match a calculation with all the electrons."}, "notes": ["Sites are numbered by element in the order of the structure's list, and are given only where an element's atoms differ by 0.05 e or more.", "A Bader charge is not an oxidation state: in a salt it's usually smaller, and in an alloy it also counts how the atoms share the space.", "Our own script averages the atoms' charges, and gives any maximum of the density on a bond between two like atoms of a non-metal or metalloid to those atoms.", "Electrons between the atoms, as in an electride, count as an atom's unless the density has a maximum there.", "The values leave out spin–orbit coupling.", "The remaining notes are on the crystal's structure and ground state.", "r²SCAN can give a metal moments that are too large, or that the real one lacks, and can choose the wrong order."], "caution": "The crystal's structure or ground state is in some doubt; see the notes after the results.", "structure": {"cell": {"a": 4.311, "c": 12.164}, "sites": [["V", "2a", 0, 0, 0], ["V", "8g", 0, 0.5, 0.1236], ["W", "4e", 0, 0, 0.2469], ["Mo", "2b", 0, 0, 0.5]], "relaxed_in": "r²SCAN", "starting_structure": "a calculated one from the Alexandria database"}, "values": {"mean_charges_e": {"V": 0.54, "W": -0.88, "Mo": -0.92}, "charges_of_unlike_sites_e": {"V1": 0.39, "V2": 0.57}, "mean_basin_volumes_Å3": {"V": 11.2, "W": 19.1, "Mo": 18.9}}, "ground_state": {"method": "r²SCAN", "program": "our DFT code", "energy_above_hull_meV_per_atom": 10, "magnetic_order": "antiferromagnetic", "kind_of_order_is_decided_in_this_method": false}, "notes_on_the_results": {"notes": ["The remaining notes are on the crystal's structure and ground state.", "The magnetic order is undecided, since the lowest states are too close to rank with confidence.", "In its magnetic order, a distortion strains the crystal by up to 0.3%, which is averaged out in the structure that is given."]}, "run_times": {"this_property": ["Our DFT code, r²SCAN single point with Bader charges (16 atoms, 400 k-points, spin-polarised): 94 s on 16 vCPUs (AMD EPYC)."]}}